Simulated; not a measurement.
{"material": "amorphous P₀.₆Hf₀.₄O₂.₃ on 4H-SiC", "family": "amorphous insulators on GaN and silicon carbide", "design": {"channel": "4H-SiC", "host": "P", "guest": "Hf", "share": 0.4, "nitrogen": 0}, "what": "one cell of amorphous P₀.₆Hf₀.₄O₂.₃", "formula": "Hf12O69P18", "method": "Quenched from the melt with the learned potential PET-MAD, which also gave the vibrations, and relaxed with its cell in r²SCAN (our DFT code). The gap with vibrations is from one snapshot, so its difference from the gap at rest is noisy. A gap is at Γ. It passes over one filled level for every 20 anions, and up to as many empty ones that are spread over fewer than ten atoms. The optical permittivity is from r²SCAN in VASP.", "check_against_measurements": {"summary": "Barriers for holes were compared with 18 photoemission values from three groups, mostly of simple oxides on GaN. A change of insulator within one group's values was 0.63 eV off, against 1.03 eV for predicting no change, but among the metal oxides alone it was hardly better than predicting no change. Barriers for electrons failed the same check (1.6 eV off, no better than no change), and oxynitrides, the interface's own dipole and the other properties are unchecked.", "properties": {"barrier for holes": {"bar": "missed, with an error in a change of 0.63 eV, where 0.5 was allowed and predicting no change gives 1.03", "least_change_taken_as_resolved": "0.65 eV"}}, "failed": {"barrier for electrons": "an error in a change of 1.63 eV, against a bar of 0.50 and 1.60 for predicting no change"}}, "known_limit": "Against 12 measured cases on GaN and SiC, ten of this method's conduction edges were within about 0.8 eV, as often high as low. MgO's was about 3 eV too low, and that of an oxide of Al and Ti 1.5 eV too high. So a change in the barrier for electrons between insulators was no better than predicting none.", "caveats": ["By our own rule, a cell is partly crystallised if its cations' strongest Bragg peak is over half a perfect crystal's. Glassy ones have 0.15 to 0.4 of it, and some lie between.", "The hybrid's gaps of these glasses can miss those of real films by about 2 eV either way. Silica's is 9.9 eV against a measured 8.9 (Afanas'ev and Stesmans, 2000), and MgO's barriers on GaN are 2.3 eV for holes and 0.1 for electrons, against a measured 1.2 and 2.8 (Supardan and colleagues, 2019)."], "quench_ps": 14.1, "partly_crystallised": false, "density_g_cm3": 4.252, "optical_permittivity_zz": 2.623, "gap_ev": {"r2scan": 5.178, "hse06": 6.345, "dielectric_dependent_pbe0": 8.448, "dielectric_dependent_pbe0_with_vibrations": 8.813}, "cations": {"Hf": {"anions_around": 6.167, "median_bond_angstrom": 2.098}, "P": {"anions_around": 4.0, "median_bond_angstrom": 1.528}}, "largest_force_left_ev_angstrom": 0.037, "structure_from_learned_potential": {"lattice_angstrom": [[11.418, 0.0, 0.0], [0.0, 11.418, 0.0], [0.0, 0.0, 11.418]], "sites_fractional": [["Hf", 0.3449, 0.2694, 0.0549], ["O", 0.1239, 0.4831, 0.2876], ["O", 0.128, 0.607, 0.0788], ["O", 0.1058, 0.9852, 0.4436], ["Hf", 0.215, 0.9329, 0.5832], ["P", 0.4679, 0.9183, 0.2771], ["P", 0.0578, 0.9872, 0.3225], ["P", 0.3345, 0.3358, 0.7382], ["O", 0.7051, 0.6744, 0.4439], ["O", 0.1443, 0.0224, 0.2268], ["O", 0.3274, 0.8228, 0.9566], ["P", 0.6905, 0.5551, 0.3916], ["O", 0.9358, 0.6596, 0.2433], ["O", 0.6645, 0.4053, 0.8801], ["O", 0.4179, 0.8069, 0.3448], ["P", 0.9074, 0.7905, 0.2311], ["P", 0.2877, 0.7519, 0.3369], ["O", 0.3157, 0.462, 0.6959], ["Hf", 0.8511, 0.2055, 0.2996], ["O", 0.0026, 0.6786, 0.4634], ["O", 0.975, 0.3156, 0.3734], ["O", 0.4418, 0.6447, 0.5721], ["O", 0.0412, 0.2723, 0.7669], ["O", 0.2248, 0.7919, 0.4445], ["O", 0.2341, 0.8918, 0.7668], ["Hf", 0.2911, 0.44, 0.2957], ["O", 0.5879, 0.8121, 0.5831], ["O", 0.1912, 0.2839, 0.4003], ["P", 0.6033, 0.5206, 0.817], ["Hf", 0.2695, 0.9507, 0.1129], ["Hf", 0.9884, 0.6877, 0.9949], ["O", 0.686, 0.1335, 0.2917], ["O", 0.0592, 0.8249, 0.6184], ["O", 0.1231, 0.7495, 0.8931], ["Hf", 0.9823, 0.4252, 0.8583], ["Hf", 0.7007, 0.8558, 0.4488], ["O", 0.0517, 0.224, 0.5563], ["P", 0.2075, 0.5234, 0.0142], ["O", 0.8065, 0.4917, 0.3767], ["O", 0.4662, 0.7498, 0.761], ["P", 0.9084, 0.6229, 0.7538], ["O", 0.4623, 0.4757, 0.2135], ["O", 0.929, 0.5289, 0.9851], ["O", 0.317, 0.1069, 0.0545], ["O", 0.8527, 0.3415, 0.174], ["O", 0.5358, 0.1909, 0.4462], ["P", 0.8519, 0.2581, 0.0688], ["O", 0.5119, 0.3023, 0.013], ["O", 0.3096, 0.6202, 0.3297], ["O", 0.9501, 0.0663, 0.3248], ["O", 0.3076, 0.5921, 0.9606], ["O", 0.5933, 0.912, 0.3146], ["P", 0.629, 0.3577, 0.0016], ["O", 0.2364, 0.2601, 0.6695], ["O", 0.3243, 0.3028, 0.8669], ["P", 0.4683, 0.7668, 0.6258], ["Hf", 0.3623, 0.1848, 0.4074], ["O", 0.597, 0.4809, 0.4462], ["O", 0.648, 0.5891, 0.258], ["O", 0.3435, 0.2709, 0.2339], ["O", 0.6815, 0.0295, 0.4905], ["O", 0.9206, 0.2885, 0.9621], ["O", 0.3996, 0.03, 0.3091], ["O", 0.9142, 0.8125, 0.0984], ["O", 0.2998, 0.0786, 0.5212], ["O", 0.1583, 0.944, 0.9759], ["P", 0.0774, 0.3192, 0.461], ["O", 0.4774, 0.5098, 0.8645], ["Hf", 0.4521, 0.6803, 0.9212], ["Hf", 0.4623, 0.4669, 0.5757], ["O", 0.7156, 0.2585, 0.0255], ["P", 0.9606, 0.7675, 0.5545], ["O", 0.5271, 0.6478, 0.0868], ["P", 0.6601, 0.1452, 0.4257], ["O", 0.7964, 0.8308, 0.2872], ["O", 0.4504, 0.3057, 0.6769], ["O", 0.2409, 0.8029, 0.2218], ["P", 0.5592, 0.5468, 0.165], ["O", 0.8374, 0.5093, 0.7662], ["O", 0.6443, 0.4599, 0.0899], ["P", 0.112, 0.2014, 0.6815], ["O", 0.1216, 0.0723, 0.6909], ["O", 0.8893, 0.7165, 0.8473], ["O", 0.2612, 0.4303, 0.1], ["O", 0.8799, 0.6842, 0.6353], ["O", 0.8692, 0.8538, 0.5098], ["O", 0.0133, 0.8594, 0.2892], ["O", 0.642, 0.6352, 0.8701], ["Hf", 0.9848, 0.5338, 0.3675], ["O", 0.3782, 0.3842, 0.4442], ["O", 0.3782, 0.8582, 0.5938], ["P", 0.2082, 0.8519, 0.889], ["O", 0.6086, 0.4979, 0.6877], ["O", 0.4451, 0.9022, 0.1465], ["O", 0.145, 0.4478, 0.9235], ["O", 0.0699, 0.4419, 0.5116], ["O", 0.8693, 0.1389, 0.1215], ["O", 0.7595, 0.2317, 0.4576], ["O", 0.0334, 0.5736, 0.7589]]}, "structure_after_r2scan": {"lattice_angstrom": [[11.818, 0.172, 0.281], [0.172, 11.155, 0.04], [0.281, 0.04, 11.278]], "sites_fractional": [["Hf", 0.3543, 0.268, 0.0522], ["O", 0.1232, 0.4969, 0.2901], ["O", 0.1312, 0.6087, 0.0802], ["O", 0.1122, 0.9913, 0.4418], ["Hf", 0.2135, 0.9311, 0.5805], ["P", 0.4721, 0.9138, 0.2722], ["P", 0.0641, 0.9959, 0.3228], ["P", 0.3367, 0.3314, 0.7353], ["O", 0.7021, 0.6728, 0.4322], ["O", 0.1481, 0.0298, 0.222], ["O", 0.3185, 0.8191, 0.9564], ["P", 0.6902, 0.5517, 0.3782], ["O", 0.9419, 0.6735, 0.2279], ["O", 0.6655, 0.3883, 0.873], ["O", 0.4139, 0.8075, 0.3461], ["P", 0.916, 0.8113, 0.2302], ["P", 0.2908, 0.7522, 0.3385], ["O", 0.325, 0.4629, 0.6977], ["Hf", 0.8521, 0.2128, 0.307], ["O", 0.9818, 0.6882, 0.4605], ["O", 0.979, 0.3197, 0.3732], ["O", 0.4466, 0.639, 0.5637], ["O", 0.0476, 0.2743, 0.7724], ["O", 0.2235, 0.7878, 0.4494], ["O", 0.23, 0.8806, 0.7622], ["Hf", 0.2859, 0.4409, 0.2961], ["O", 0.5803, 0.8109, 0.5796], ["O", 0.1909, 0.2998, 0.4015], ["P", 0.5993, 0.5052, 0.8129], ["Hf", 0.2733, 0.9486, 0.1063], ["Hf", 0.9871, 0.6893, 0.0124], ["O", 0.6934, 0.139, 0.2918], ["O", 0.0459, 0.8338, 0.6142], ["O", 0.1141, 0.7607, 0.9072], ["Hf", 0.9866, 0.4245, 0.8719], ["Hf", 0.6962, 0.8574, 0.4479], ["O", 0.0587, 0.2294, 0.5589], ["P", 0.2076, 0.521, 0.0114], ["O", 0.8067, 0.4911, 0.3581], ["O", 0.4575, 0.7425, 0.7563], ["P", 0.91, 0.6276, 0.7725], ["O", 0.4639, 0.4653, 0.2147], ["O", 0.9361, 0.5248, 0.0068], ["O", 0.3298, 0.1036, 0.0525], ["O", 0.8438, 0.3406, 0.172], ["O", 0.5362, 0.2041, 0.443], ["P", 0.8489, 0.2492, 0.0706], ["O", 0.52, 0.2836, 0.013], ["O", 0.314, 0.618, 0.329], ["O", 0.958, 0.0769, 0.3324], ["O", 0.3014, 0.5872, 0.9448], ["O", 0.5931, 0.8951, 0.3056], ["P", 0.6314, 0.3422, 0.9989], ["O", 0.2372, 0.2646, 0.6691], ["O", 0.3278, 0.2954, 0.8655], ["P", 0.4641, 0.7631, 0.6198], ["Hf", 0.369, 0.1877, 0.4065], ["O", 0.6035, 0.4727, 0.4377], ["O", 0.6417, 0.5865, 0.2479], ["O", 0.3436, 0.2676, 0.2341], ["O", 0.6671, 0.0319, 0.4901], ["O", 0.9155, 0.2803, 0.9599], ["O", 0.418, 0.0348, 0.3095], ["O", 0.9242, 0.8428, 0.0986], ["O", 0.2983, 0.077, 0.5163], ["O", 0.1654, 0.9609, 0.9716], ["P", 0.0747, 0.3286, 0.4614], ["O", 0.479, 0.4932, 0.8707], ["Hf", 0.4456, 0.6723, 0.9176], ["Hf", 0.4681, 0.4577, 0.5672], ["O", 0.7191, 0.2445, 0.0288], ["P", 0.948, 0.7765, 0.5615], ["O", 0.517, 0.6417, 0.0829], ["P", 0.6569, 0.1523, 0.4253], ["O", 0.8085, 0.8498, 0.2951], ["O", 0.4464, 0.2913, 0.667], ["O", 0.2453, 0.8047, 0.2243], ["P", 0.5548, 0.5395, 0.1613], ["O", 0.8475, 0.5091, 0.7835], ["O", 0.64, 0.4512, 0.0824], ["P", 0.1182, 0.2049, 0.6821], ["O", 0.1279, 0.0724, 0.6915], ["O", 0.8837, 0.7193, 0.8704], ["O", 0.2666, 0.4323, 0.1003], ["O", 0.8814, 0.6889, 0.6527], ["O", 0.8509, 0.8603, 0.5262], ["O", 0.0199, 0.8664, 0.292], ["O", 0.6326, 0.6248, 0.8587], ["Hf", 0.9794, 0.5415, 0.3625], ["O", 0.3772, 0.385, 0.4415], ["O", 0.3751, 0.8555, 0.588], ["P", 0.2033, 0.8547, 0.8904], ["O", 0.6053, 0.4797, 0.6825], ["O", 0.4455, 0.8978, 0.1426], ["O", 0.1462, 0.4389, 0.9304], ["O", 0.0535, 0.4527, 0.5138], ["O", 0.8739, 0.1314, 0.1295], ["O", 0.7517, 0.2349, 0.4637], ["O", 0.034, 0.5828, 0.7764]]}, "run_times": ["r²SCAN and HSE06 on the channel's crystal in our DFT code (8 atoms): 8 s on 16 vCPUs (Intel Xeon).", "melt, quench and vibrations of the glass with PET-MAD, 6 runs (99 atoms): 1,644 to 2,021 s each on 4 vCPUs (AMD EPYC).", "r²SCAN relaxation of the glass in our DFT code, 6 runs (99 atoms): 142 to 767 s each on 16 vCPUs (AMD EPYC, Intel Xeon).", "levels of the glass in our DFT code, once with HSE06 and twice with dielectric-dependent PBE0, 6 runs (99 atoms): 315 to 812 s each on 16 vCPUs (AMD EPYC, Intel Xeon).", "melt and quench of the insulator on the channel with PET-MAD, 10 runs (279 atoms): 966 to 2,751 s each on 16 vCPUs (AMD EPYC, Intel Xeon).", "r²SCAN relaxation of the stack in our DFT code, 10 runs (375 atoms): 264 to 653 s each on 16 vCPUs (AMD EPYC, Intel Xeon)."]}